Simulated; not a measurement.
{"formula": "CsCu4Cl7", "space_group": "Pmn2_1", "property": "orbital make-up of the electronic states", "method": {"name": "r²SCAN+U+rVV10 (U = 3 eV on Cu), with Löwdin's projections of the states", "program": "our DFT code", "known_error": "In our tests on eleven compounds of Cr to Ni, VASP's U, which acts on other orbitals than our DFT code's, gave the d states 1 to 9 points more of the valence edge, in one made the lowest empty state another band's, and moved the d states' centre up by up to 0.4 eV and the anion's p down by up to 0.6 in the five where those were compared, while another choice of orbitals often changes a share by 10 to 60% of itself."}, "notes": ["Our DFT code projects the states on free atoms' orbitals, made orthogonal by Löwdin's method, and our own script averages over energy, so counts and shares are approximate.", "A shell's centre is the mean energy of the middle 80% of its filled states, over all its element's atoms, and its marks are the means around their 10% and 90% points. Its count includes its share of the bonds, so a formally empty shell has one too.", "Energies are from the Fermi level, and states are counted down to −12 eV, or −17 for Cs 5p and Cl 3p. A shell may have gaps between its marks, so its centre is a mean and needn't be a level. Weight in a distant band can pull a mark far out, and the centre too.", "The U lowers the filled states of the shell that it acts on and raises the empty ones, so these figures depend on its size.", "Densities of states are of both spins, and are converged to about 5%, except beside narrow peaks and in dips. Those at the Fermi level are averaged over about 0.1 eV, so beside a steep edge they take in its tail.", "The empty d shell of Cs isn't projected on, though those of Ca, Sr and Ba are. So the other atoms' figures take in part of that weight, and can read up to about a fifth higher than they would beside one of those three.", "The rest of the states lies in shells that aren't named, such as most elements' outer s, or in no orbital, as between the atoms. Most metals' empty p shells aren't projected on, so their neighbours' counts and shares take in part of that weight.", "These states are calculated without spin–orbit coupling, which would split Cs 5p.", "The remaining notes are on the crystal's structure and ground state.", "r²SCAN+U+rVV10 can choose the wrong magnetic order, or give one to a crystal that really has none."], "caution": "The crystal's structure or ground state is in some doubt; see the notes after the results.", "structure": {"cell": {"a": 15.736, "b": 6.02, "c": 6.002}, "sites": [["Cs", "2a", 0, 0.204, 0], ["Cu", "4b", 0.1223, 0.6523, 0.3924], ["Cu", "4b", 0.2517, 0.8234, 0.9261], ["Cl", "2a", 0, 0.804, 0.5122], ["Cl", "4b", 0.1193, 0.2985, 0.5078], ["Cl", "4b", 0.1204, 0.7159, 0.0156], ["Cl", "4b", 0.2495, 0.8058, 0.526]], "relaxed_in": "r²SCAN+U+rVV10 (U = 3 eV on Cu)", "starting_structure": "a calculated one from the Alexandria database"}, "values": {"filled_shells": {"Cs 5p": {"electrons_per_atom": 6.0, "centre_eV": -7.14, "lower_mark_eV": -7.2, "upper_mark_eV": -6.6}, "Cu 3d": {"electrons_per_atom": 9.6, "centre_eV": -2.69, "lower_mark_eV": -4.5, "upper_mark_eV": -1.0}, "Cl 3p": {"electrons_per_atom": 5.6, "centre_eV": -3.14, "lower_mark_eV": -5.0, "upper_mark_eV": -1.0}}, "states_at_the_fermi_level_per_eV_per_atom": 0.14, "mean_states_per_eV_per_atom_in_ranges_from_the_fermi_level": {"−1.5 to 0 eV": 0.91, "−0.3 to 0 eV": 0.35, "0 to 0.3 eV": 0.43, "0 to 1.5 eV": 0.11}, "shares_at_the_fermi_level_percent": {"Cu 3d": 63, "Cl 3p": 35, "the rest": 3}, "states_at_the_fermi_level_per_eV_per_atom_of_its_element": {"Cu 3d": 0.26, "Cl 3p": 0.083}}, "ground_state": {"method": "r²SCAN+U+rVV10", "program": "our DFT code", "energy_above_hull_meV_per_atom": 15, "magnetic_order": "ferromagnetic", "kind_of_order_is_decided_in_this_method": false}, "notes_on_the_results": {"notes": ["Within 1.5 eV of the Fermi level the density of states, per eV and atom and averaged over about 0.1 eV, is highest (1.64) at −1.20 eV. Within 1.5 eV of the Fermi level it is lowest (0.000) at the upper end of that range.", "The remaining notes are on the crystal's structure and ground state.", "The crystal's relaxation moved far from the starting structure.", "The magnetic order is undecided, since the lowest states are too close to rank with confidence.", "The electrons with a U may settle in several states, and this is the lowest that a search found in this cell.", "The crystal comes out as a metal with its U, which suits insulators: a U favours moments, and an order of charges or orbitals that would open a gap can be missed."]}, "run_times": {"this_property": ["Our DFT code, r²SCAN+U+rVV10 single point with density of states (24 atoms, 108 k-points, 605-point k-mesh for the density of states, spin-polarised): 14 min on 16 vCPUs (Intel Xeon)."]}}